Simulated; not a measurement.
{"series": "The ions of HfCl₄₋ₙIₙ, in the gas", "what_changes": "the number of Cl ligands that I replaces, n", "about": "These values are gathered from the members' own records, and the series may have further members that aren't given here. A pair of members is compared in the methods that have both. The methods disagree on it if two put it in opposite orders, each by more than any stated margin, and it's otherwise too close to tell if one is within that margin. Signs are counted likewise. A percentage is null where the mean size is within the margin. Agreement between methods doesn't show that they're right.", "quantities": [{"quantity": "the vertical ionisation energy, in eV", "methods_and_checks": ["Single points in PySCF, in a triple-zeta basis with diffuse functions (quadruple zeta for CCSD(T)), on ωB97X-D3(BJ) structures, with a shared spin–orbit shift and, unless the value is vertical, zero-point energy. A member may never have been made. The check that follows covers only the members that are marked as within it. On 24 measured vertical ionisation energies of transition metals' compounds (d⁰ and d¹⁰ halides and oxides, metallocenes and two carbonyls), ωB97M-V is off by a mean of 0.22 eV (2.3%), which passes the limit of 5% that was set beforehand, as do its trends."], "members": [{"member": "HfCl4", "ωB97M-V": 11.99, "PBE0-D3(BJ)": 11.47, "r²SCAN-D4": 11.15, "B2GP-PLYP-D3(BJ)": 11.83, "CCSD(T)": 12.06}, {"member": "HfCl3I", "ωB97M-V": 10.18, "PBE0-D3(BJ)": 10.12, "r²SCAN-D4": 10.01, "B2GP-PLYP-D3(BJ)": 10.2, "CCSD(T)": 10.26}, {"member": "HfI4", "ωB97M-V": 9.57, "PBE0-D3(BJ)": 9.17, "r²SCAN-D4": 8.94, "B2GP-PLYP-D3(BJ)": 9.33, "CCSD(T)": 9.46}], "agreement": {"margin": 0.05, "all methods": {"on_each_member's_sign": {"agree": 3, "disagree": 0}, "on_each_pair's_order": {"agree": 3, "disagree": 0}}, "PBE0-D3(BJ) against ωB97M-V": {"on_each_member's_sign": {"agree": 3, "disagree": 0}, "on_each_pair's_order": {"agree": 3, "disagree": 0}, "mean_difference": -0.327, "mean_absolute_difference_as_percent_of_the_mean_size": 3.1, "mean_absolute_difference_in_changes_between_members_as_percent_of_their_mean_size": 19.0}, "r²SCAN-D4 against ωB97M-V": {"on_each_member's_sign": {"agree": 3, "disagree": 0}, "on_each_pair's_order": {"agree": 3, "disagree": 0}, "mean_difference": -0.547, "mean_absolute_difference_as_percent_of_the_mean_size": 5.2, "mean_absolute_difference_in_changes_between_members_as_percent_of_their_mean_size": 27.7}, "B2GP-PLYP-D3(BJ) against ωB97M-V": {"on_each_member's_sign": {"agree": 3, "disagree": 0}, "on_each_pair's_order": {"agree": 3, "disagree": 0}, "mean_difference": -0.127, "mean_absolute_difference_as_percent_of_the_mean_size": 1.3, "mean_absolute_difference_in_changes_between_members_as_percent_of_their_mean_size": 10.7}, "CCSD(T) against ωB97M-V": {"on_each_member's_sign": {"agree": 3, "disagree": 0}, "on_each_pair's_order": {"agree": 3, "disagree": 0}, "mean_difference": 0.0133, "mean_absolute_difference_as_percent_of_the_mean_size": 0.8, "mean_absolute_difference_in_changes_between_members_as_percent_of_their_mean_size": 7.9}}}, {"quantity": "the adiabatic ionisation energy, in eV", "methods_and_checks": ["Single points in PySCF, in a triple-zeta basis with diffuse functions (quadruple zeta for CCSD(T)), on ωB97X-D3(BJ) structures, with a shared spin–orbit shift and, unless the value is vertical, zero-point energy. A member may never have been made. Each ion has the lowest form that any start reached. Other isomers weren't searched for, and may lie lower. The check that follows covers only the members that are marked as within it. On 23 measured adiabatic ionisation energies of transition metals' compounds (small oxides, carbonyls, Cp compounds and three monofluorides), ωB97M-V is off by a mean of 0.22 eV (2.9%), which passes the limit of 5% that was set beforehand, as do its trends."], "members": [{"member": "HfCl4", "ωB97M-V": 11.42, "PBE0-D3(BJ)": 11.23, "r²SCAN-D4": 11.2, "B2GP-PLYP-D3(BJ)": 11.41, "CCSD(T)": 11.51}, {"member": "HfCl3I", "ωB97M-V": 9.85, "PBE0-D3(BJ)": 9.83, "r²SCAN-D4": 9.82, "B2GP-PLYP-D3(BJ)": 9.89, "CCSD(T)": 9.94}, {"member": "HfI4", "ωB97M-V": 9.35, "PBE0-D3(BJ)": 9.19, "r²SCAN-D4": 9.18, "B2GP-PLYP-D3(BJ)": 9.26, "CCSD(T)": 9.36}], "agreement": {"margin": 0.05, "all methods": {"on_each_member's_sign": {"agree": 3, "disagree": 0}, "on_each_pair's_order": {"agree": 3, "disagree": 0}}, "PBE0-D3(BJ) against ωB97M-V": {"on_each_member's_sign": {"agree": 3, "disagree": 0}, "on_each_pair's_order": {"agree": 3, "disagree": 0}, "mean_difference": -0.123, "mean_absolute_difference_as_percent_of_the_mean_size": 1.2, "mean_absolute_difference_in_changes_between_members_as_percent_of_their_mean_size": 8.2}, "r²SCAN-D4 against ωB97M-V": {"on_each_member's_sign": {"agree": 3, "disagree": 0}, "on_each_pair's_order": {"agree": 3, "disagree": 0}, "mean_difference": -0.14, "mean_absolute_difference_as_percent_of_the_mean_size": 1.4, "mean_absolute_difference_in_changes_between_members_as_percent_of_their_mean_size": 9.2}, "B2GP-PLYP-D3(BJ) against ωB97M-V": {"on_each_member's_sign": {"agree": 3, "disagree": 0}, "on_each_pair's_order": {"agree": 3, "disagree": 0}, "mean_difference": -0.02, "mean_absolute_difference_as_percent_of_the_mean_size": 0.5, "mean_absolute_difference_in_changes_between_members_as_percent_of_their_mean_size": 6.3}, "CCSD(T) against ωB97M-V": {"on_each_member's_sign": {"agree": 3, "disagree": 0}, "on_each_pair's_order": {"agree": 3, "disagree": 0}, "mean_difference": 0.0633, "mean_absolute_difference_as_percent_of_the_mean_size": 0.6, "mean_absolute_difference_in_changes_between_members_as_percent_of_their_mean_size": 3.9}}}, {"quantity": "the adiabatic electron affinity, in eV", "methods_and_checks": ["Single points in PySCF, in a triple-zeta basis with diffuse functions (quadruple zeta for CCSD(T)), on ωB97X-D3(BJ) structures, with a shared spin–orbit shift and, unless the value is vertical, zero-point energy. A member may never have been made. Each ion has the lowest form that any start reached. Other isomers weren't searched for, and may lie lower. The check that follows covers only the members that are marked as within it. On 36 measured adiabatic electron affinities of transition metals' compounds (mostly oxides and carbonyls, with only two halides), ωB97M-V is off by a mean of 0.20 eV (9.8%), which passes the limit of 12% that was set beforehand, as do its trends."], "members": [{"member": "HfCl4", "ωB97M-V": 1.18, "PBE0-D3(BJ)": 1.12, "r²SCAN-D4": 1.12, "B2GP-PLYP-D3(BJ)": 1.07, "CCSD(T)": 1.14}, {"member": "HfCl3I", "ωB97M-V": 1.34, "PBE0-D3(BJ)": 1.26, "r²SCAN-D4": 1.25, "B2GP-PLYP-D3(BJ)": 1.17, "CCSD(T)": 1.25}, {"member": "HfI4", "ωB97M-V": 1.74, "PBE0-D3(BJ)": 1.59, "r²SCAN-D4": 1.57, "B2GP-PLYP-D3(BJ)": 1.41, "CCSD(T)": 1.55}], "agreement": {"margin": 0.05, "all methods": {"on_each_member's_sign": {"agree": 3, "disagree": 0}, "on_each_pair's_order": {"agree": 3, "disagree": 0}}, "PBE0-D3(BJ) against ωB97M-V": {"on_each_member's_sign": {"agree": 3, "disagree": 0}, "on_each_pair's_order": {"agree": 3, "disagree": 0}, "mean_difference": -0.0967, "mean_absolute_difference_as_percent_of_the_mean_size": 6.8, "mean_absolute_difference_in_changes_between_members_as_percent_of_their_mean_size": 16.1}, "r²SCAN-D4 against ωB97M-V": {"on_each_member's_sign": {"agree": 3, "disagree": 0}, "on_each_pair's_order": {"agree": 3, "disagree": 0}, "mean_difference": -0.107, "mean_absolute_difference_as_percent_of_the_mean_size": 7.5, "mean_absolute_difference_in_changes_between_members_as_percent_of_their_mean_size": 19.6}, "B2GP-PLYP-D3(BJ) against ωB97M-V": {"on_each_member's_sign": {"agree": 3, "disagree": 0}, "on_each_pair's_order": {"agree": 3, "disagree": 0}, "mean_difference": -0.203, "mean_absolute_difference_as_percent_of_the_mean_size": 14.3, "mean_absolute_difference_in_changes_between_members_as_percent_of_their_mean_size": 39.3}, "CCSD(T) against ωB97M-V": {"on_each_member's_sign": {"agree": 3, "disagree": 0}, "on_each_pair's_order": {"agree": 3, "disagree": 0}, "mean_difference": -0.107, "mean_absolute_difference_as_percent_of_the_mean_size": 7.5, "mean_absolute_difference_in_changes_between_members_as_percent_of_their_mean_size": 26.8}}}, {"quantity": "the peak of the total cross section for ionisation by electrons, in Å²", "methods_and_checks": ["The binary-encounter-Bethe (BEB) model, on PySCF's Hartree–Fock orbitals with its threshold moved to DFT's ionisation energy, or on G₀W₀'s levels from ωB97X-D3(BJ). Both have core potentials beyond Ne. On 1 measured peak cross section of a transition metal's compound, BEB on Hartree–Fock's levels is off by 0.30 Å² (2.0%), but that is too few to judge."], "members": [{"member": "HfCl4", "BEB on Hartree–Fock's levels": 15.4, "BEB on G₀W₀'s levels": 17.0}, {"member": "HfCl3I", "BEB on Hartree–Fock's levels": 17.3, "BEB on G₀W₀'s levels": 19.1}, {"member": "HfI4", "BEB on Hartree–Fock's levels": 24.2, "BEB on G₀W₀'s levels": 26.3}], "agreement": {"BEB on G₀W₀'s levels against BEB on Hartree–Fock's levels": {"on_each_member's_sign": {"agree": 3, "disagree": 0}, "on_each_pair's_order": {"agree": 3, "disagree": 0}, "mean_difference": 1.83, "mean_absolute_difference_as_percent_of_the_mean_size": 9.7, "mean_absolute_difference_in_changes_between_members_as_percent_of_their_mean_size": 5.7}}}, {"quantity": "the mean static electronic polarisability, in Å³", "methods_and_checks": ["ωB97M-V without its VV10 term, in PySCF, with all electrons in x2c-TZVPPall and diffuse functions. The polarisability is the electronic part alone, from the dipole in small static fields. The check that follows covers only the members that are marked as within it. On 16 measured polarisabilities (of hydrides, halides, three metallocenes and OsO4), ωB97M-V is off by a mean of 0.31 Å³ (3.6%), which passes the limit of 6% that was set beforehand, as do its trends."], "members": [{"member": "HfCl4", "ωB97M-V": 13.9}, {"member": "HfCl3I", "ωB97M-V": 17.0}, {"member": "HfI4", "ωB97M-V": 26.7}]}]}